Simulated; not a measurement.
{"formula": "CsDyS4", "space_group": "P4/nbm", "property": "point defect", "of": {"defect": "N on S's site"}, "method": {"name": "r²SCAN+rVV10 supercell at one k-point, searched from several starting structures in PBEsol, corrected for its size, and set against HSE06's band edges", "program": "VASP 6.6.1, with our DFT code for the band edges and the permittivity, and pydefect 0.10.1 for the correction", "known_error": "Twenty-four acceptors' levels were 0.26 eV from measured ones on average, and mostly too deep, and localised holes were up to 0.8 eV too deep; formation energies were 0.5 eV off for Schottky and Frenkel pairs, nearly all in halides, and a like calculation of neutral oxygen vacancies was 0.8 eV off."}, "notes": ["Charges from +1 to −1 were calculated, in a supercell of 48 atoms whose images lie 11.9 Å apart. There, at one mean-value k-point, away from Γ, VASP relaxed nine defect structures with PBEsol, and then, with r²SCAN+rVV10, the best at each charge that the defect held. A relaxation stops, often at its first step in the second functional, once it is predicted to gain under 4 meV more in the first or 8 meV in the second, and that gain is counted. One that runs out of steps may have up to 50 meV left. The size correction (after Kumagai and Oba) uses a static permittivity of 7.0 to 10.0 by axis.", "N₂ is taken as no richer than at 1000 K and 1 bar, and all else is at 0 K.", "The remaining notes are on the crystal's structure and ground state.", "Dy is calculated as trivalent, with its 4f electrons held in the core, so their moment and levels are left out. Its PAW file is pslibrary's, regenerated with an added f projector that was set by agreement with VASP.", "The gap in r²SCAN+rVV10 is typically 20 to 30% too narrow, by our tests."], "caution": "Some of these results are doubtful; see the notes after them.", "values": {"host_band_gap_eV": 1.99, "stable_charges": [0, -1], "further_charges_may_be_stable": true, "transition_levels": [{"charges": "0/-1", "above_valence_band_eV": 0.7, "below_conduction_band_eV": 1.3, "kind": "hole localised at the defect"}], "formation_energy_with_fermi_level_at_valence_band_top_eV": {"+1": 3.73, "0": 3.27, "-1": 3.96}, "formation_energy_with_fermi_level_in_mid_gap_eV": 2.97, "growth_for_these_energies": {"favours_the_defect": "most", "chemical_potentials_from_elements_at_0_K_eV": {"N": -1.03, "S": -0.07}, "in_equilibrium_with": ["N₂ gas at 1000 K and 1 bar", "solid Cs₂S₅ from the Materials Project", "solid Dy₆S₁₁ (structure by analogy)", "solid CsDyS₂ from the Materials Project"]}, "unpaired_electrons": {"0": 1, "-1": 0}, "capture_of_a_carrier": {"charge_before": 0, "captures": "electron", "zero_phonon_line_eV": 1.3, "relaxation_energy_eV": 0.44, "mean_phonon_energy_meV": 45, "huang_rhys_factor": 9.9, "classical_barrier_to_nonradiative_capture_eV": 0.41, "emission_peak_if_radiative_eV": 0.85, "emission_width_at_300_K_eV": 0.4}}, "structure": {"origin_choice": 2, "cell": {"a": 5.931, "c": 8.568}, "sites": [["Cs", "2a", 0.25, 0.25, 0], ["Dy", "2b", 0.25, 0.25, 0.5], ["S", "8m", 0.1245, 0.8755, 0.3125]], "relaxed_in": "r²SCAN+rVV10", "starting_structure": "a calculated one from the Alexandria database"}, "ground_state": {"method": "r²SCAN+rVV10", "program": "our DFT code", "energy_above_hull_meV_per_atom": 2, "magnetic_order_without_4f_moments": "none"}, "notes_on_the_results": {"notes": ["Aligned by the mean electrostatic potential, HSE06's valence-band top lies 0.34 eV below r²SCAN+rVV10's, and its conduction-band bottom 0.28 eV above r²SCAN+rVV10's, whose gap is 1.37 eV with the supercell's settings. The 4f electrons of Dy are held in the core, so any band edge, level or trapping that they would bring is left out. Unless it is said below, a deep level stays put while those edges move, so its depth changes by that edge's shift.", "At the level (0/−1) the hole is localised on and around one N (one with 2 Cs, 2 Dy and 1 S neighbours). Its energy is taken from the orbital that it empties, in the distorted cell with that orbital filled, since r²SCAN would spread it out, and moves with the valence-band top from r²SCAN to HSE06. It isn't known whether the defect can turn positive, since no starting structure put a second hole into the first one's distortion.", "At a charge of −1, it has 1 S at 1.72 Å, where S had 1 S at 2.11 Å, and lies 0.5 Å off the site. At a charge of 0 the defect has the localised hole. 46% of its orbital is on one N, with 18% on one S nearby. The N's bond to S, of 1.72 Å, shortens by 0.06 Å, its 2 bonds to Dy, of 2.27 Å, lengthen by 0.12 Å, and its 2 bonds to Cs, of 3.80 Å, lengthen by 0.19 Å.", "These energies put the crystal 2 meV per atom above its competing phases of other formulas, which is within the functional's error, so it is taken as level with them, which narrows the chemical potentials' range or fixes them.", "At a charge of 0 the defect can capture an electron from the conduction-band bottom, which frees 1.30 eV. The atoms then move, by 3.3 amu^½ Å in mass-weighted distance, and give 0.44 eV to phonons, so the emission peaks at 0.85 eV. Of that relaxation, 0.15 eV is the correction for the cell's size, mostly for the ions' polarisation beyond it. The motion and its forces are only those within the cell. By the forces that set off that motion, the phonons' mean energy is 45 meV, and so the Huang–Rhys factor is 9.9. That makes the band 0.33 eV wide at half its height in the cold, and 0.40 eV at 300 K. The two states' parabolas cross 0.41 eV up, which is the classical barrier to capture without light. Any error in HSE06's gap passes into these energies. Stiff modes rule the phonons' mean energy, so the Huang–Rhys factor is a lower bound. The electron is taken from its band's edge, though by this method it first traps itself in this crystal, by 0.57 eV, which would lower the zero-phonon line by as much. In our tests in GaN, this method's emission peaks were 0.15 to 0.9 eV too low.", "At a charge of +1, where it isn't stable, the last carriers may be the band's own, which only so small a cell holds near the defect. Only the nearest neighbours are listed, so longer bonds may be left out."]}, "run_times": {"this_property": ["Our DFT code, r²SCAN single point, 2 runs (12 atoms): 5 s (36 k-points) and 10 s (150 k-points) on 4 vCPUs (AMD EPYC).", "Our DFT code, r²SCAN single point with band energies (12 atoms, 36 k-points, bands at 65 k-points): 7 s on 16 vCPUs (AMD EPYC).", "Our DFT code, r²SCAN single point with band energies, 2 runs (12 atoms): 7 s (36 k-points, bands at 17 k-points) and 8 s (64 k-points, bands at 4 k-points) on 4 vCPUs (AMD EPYC).", "Our DFT code, HSE06 single point with band energies (12 atoms, 64 k-points, bands at 1 k-point): 84 s on 16 vCPUs (AMD EPYC).", "Our DFT code, r²SCAN DFPT Γ-point phonons, permittivity and Born charges with their ground state (12 atoms, 64 k-points, 64-point k-mesh for the field's response in a reduced basis, 672-point k-mesh for the sum of the electric susceptibility): 3.4 min on 16 vCPUs (AMD EPYC).", "pydefect, finite-size charge corrections, 24 runs: 1 to 3 s each on 4 vCPUs (AMD EPYC), summing to 52 s.", "Its runs, timed or not, include those on the perfect crystal, and any on an element, but not those behind its hull of competing phases."]}}